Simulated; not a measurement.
{"formula": "Rb2Ge2S5", "space_group": "C2/c", "property": "band gap", "method": {"name": "HSE06, without phonons or spin–orbit coupling, but for the values that name the coupling", "program": "dft", "known_error": "In our tests on 150 semiconductors to which it gave 1 to 4 eV, HSE06 missed the measured gap by 0.3 eV on average, and was up to about 1 eV too narrow in ionic ones."}, "notes": ["Coordinates of k are in the reciprocal axes of the conventional cell."], "values": {"band_gap_eV": 3.58, "gap_type": "direct", "valence_top_at": "Γ", "conduction_bottom_at": "Γ", "least_direct_gap_eV": 3.58, "band_gap_with_spin_orbit_eV": 3.58}, "structure": {"cell": {"a": 15.315, "b": 15.375, "c": 9.082, "beta": 106.94}, "sites": [["Rb", "8f", 0.1345, 0.0716, 0.1314], ["Rb", "8f", 0.1555, 0.3646, 0.3801], ["Ge", "8f", 0.0673, 0.2035, 0.6177], ["Ge", "8f", 0.1074, 0.3733, 0.9065], ["S", "4e", 0, 0.542, 0.25], ["S", "4e", 0, 0.8847, 0.25], ["S", "8f", 0.0422, 0.2847, 0.0414], ["S", "8f", 0.1201, 0.1261, 0.4703], ["S", "8f", 0.1753, 0.2876, 0.7691], ["S", "8f", 0.2092, 0.4483, 0.0632]], "relaxed_in": "r²SCAN+rVV10", "starting_structure": "a calculated one from the Materials Project"}, "ground_state": {"method": "r²SCAN+rVV10", "program": "dft", "energy_above_hull_meV_per_atom": 0, "band_gap_eV": 2.88, "magnetic_order": "none"}, "notes_on_the_results": {"notes": ["The valence bands are as high at the zone-boundary point k = (0, 0, 0.5), to within 0.01 eV.", "Spin–orbit coupling doesn't change the gap in r²SCAN on this structure, and so is taken not to change HSE06's."]}, "run_times": {"this_property": ["HSE06 single point with band energies (36 atoms, 9 k-points, bands at 6 k-points): 66 s on 32 vCPUs (AMD EPYC).", "r²SCAN single point (36 atoms, 12 k-points): 28 s on 4 vCPUs (AMD EPYC).", "r²SCAN single point (36 atoms, 48 k-points): 18 s on 16 vCPUs (AMD EPYC).", "r²SCAN single point with band energies, 4 runs (36 atoms, 12 k-points): from 14 s (bands at 9 k-points) to 29 s (bands at 46 k-points) on 16 vCPUs (AMD EPYC), summing to 74 s.", "r²SCAN+SOC single point with band energies (36 atoms, 12 k-points, with a search for the band edges over many further k-points): 41 s on 16 vCPUs (AMD EPYC).", "Together these used 73 vCPU-minutes.", "Of these, the runs added for a study of the band edges with spin–orbit coupling (methods run: r²SCAN, r²SCAN+SOC) used 37 vCPU-minutes.", "A calculation may also rest on runs that weren't added for it."]}}